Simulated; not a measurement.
{"formula": "TlErS2", "space_group": "R-3m", "property": "band gap under pressure", "method": {"name": "r²SCAN+rVV10, from cells of slightly less and more volume with the shape and atoms relaxed, at 0 K", "program": "our DFT code", "known_error": "In our tests of r²SCAN on nine mostly stiff crystals without moments, the gap's dE/d ln V was on average 1.0 eV from the measured one and its dE/dP 7 meV per GPa, though a soft crystal's error per GPa can be many times that; none of those tests used our PAW files with 4f in the core."}, "notes": ["With 4f held in the core, the band edges are those of the other electrons, and the real crystal may have a 4f level between them.", "The slopes leave out spin–orbit coupling, which can change them.", "The remaining notes are on the crystal's structure and ground state.", "Er is calculated as trivalent, with its 4f electrons held in the core, so their moment and levels are left out. Its PAW file is pslibrary's, regenerated with an added f projector that was set by agreement with VASP.", "The gap in r²SCAN+rVV10 is typically 20 to 30% too narrow, by our tests.", "With spin–orbit coupling a gap in r²SCAN+rVV10 is usually too narrow, so it needn't be nearer the real one than the gap without.", "The ground state's values with spin–orbit coupling are our DFT code's without it, plus the changes that VASP finds in r²SCAN, since our DFT code can't add it with our PAW files that hold 4f electrons in the core."], "caution": "Some of these results are doubtful; see the notes after them.", "structure": {"cell": {"a": 3.945, "c": 22.391}, "sites": [["Tl", "3a", 0, 0, 0], ["Er", "3b", 0, 0, 0.5], ["S", "6c", 0, 0, 0.2326]], "relaxed_in": "r²SCAN+rVV10", "starting_structure": "a measured one from the Crystallography Open Database"}, "values": {"gap_slope_with_pressure_meV_per_GPa": -15.1, "gap_slope_with_log_volume_eV": 0.82, "least_direct_gap_slope_with_log_volume_eV": null, "hydrostatic_bulk_modulus_GPa": 54.7}, "ground_state": {"method": "r²SCAN+rVV10", "program": "our DFT code", "energy_above_hull_meV_per_atom": 0, "band_gap_eV": 1.59, "band_gap_with_spin_orbit_eV": 1.47, "magnetic_order_without_4f_moments": "none"}, "notes_on_the_results": {"notes": ["With 2% less and more volume (steps of 0.02 in ln V), and the shape and atoms relaxed, the pressure changes by +1.14 and −1.05 GPa, which is a bulk modulus of 54.7 GPa. Each 1% of volume changes a by 0.34% and c by 0.32%.", "The r²SCAN+rVV10 gap changes by −19 meV when squeezed and by +14 meV when stretched, so dE/d ln V is 0.82 eV and dE/dP is −15.1 meV per GPa.", "The least direct gap changes by −92 meV when squeezed and by +50 meV when stretched. Those make no single slope. The squeezed side alone gives a dE/d ln V of 4.59 eV and the stretched side 2.48, and neither counts as a result.", "A slope of under 1 eV in the volume is within the method's error, so even its sign is unsure.", "The remaining notes are on the crystal's structure and ground state.", "The ground state's band edges weren't searched for again with spin–orbit coupling, so its gap with that may be too wide."]}, "run_times": {"this_property": ["Our DFT code, r²SCAN+rVV10 relaxation in a fixed cell, 5 runs (4 atoms, 400 k-points): from 9 s (1 step) to 17 s (3 steps) on 4 vCPUs (AMD EPYC), summing to 62 s.", "Our DFT code, r²SCAN+rVV10 single point with band energies, 3 runs (4 atoms, 100 k-points, bands at 46 k-points): 6 to 7 s each on 4 vCPUs (AMD EPYC), summing to 19 s.", "Together these used 5.4 vCPU-minutes."]}}